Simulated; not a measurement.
{"formula": "Pd3InSb2", "space_group": "P2_1/m", "property": "orbital make-up of the electronic states", "method": {"name": "r²SCAN, with Löwdin's projections of the states", "program": "our DFT code", "known_error": "In our tests on 61 crystals, our DFT code and VASP agreed within 0.05 eV on a centre and 1 point on a share nine times in ten, but another choice of orbitals often changes a share by 10 to 60% of itself, and typically moves a centre by 0.1 eV, or by 0.3 for an early metal's d and 0.7 for a metal's p."}, "notes": ["Our DFT code projects the states on free atoms' orbitals, made orthogonal by Löwdin's method, and our own script averages over energy, so counts and shares are approximate.", "A shell's centre is the mean energy of the middle 80% of its filled states, over all its element's atoms, and its marks are the means around their 10% and 90% points. Its count includes its share of the bonds, so a formally empty shell has one too.", "Energies are from the Fermi level, and states are counted down to −12 eV, or −17 for In 5s, In 5p, Sb 5s and Sb 5p. A shell may have gaps between its marks, so its centre is a mean and needn't be a level. Weight in a distant band can pull a mark far out, and the centre too.", "Densities of states are of both spins, and are converged to about 5%, except beside narrow peaks and in dips. Those at the Fermi level are averaged over about 0.1 eV, so beside a steep edge they take in its tail.", "The rest of the states lies in shells that aren't named, such as most elements' outer s, or in no orbital, as between the atoms. Most metals' empty p shells aren't projected on, so their neighbours' counts and shares take in part of that weight.", "These states are calculated without spin–orbit coupling, which would split In 5p and Sb 5p."], "caution": "The crystal's structure or ground state is in some doubt; see the notes after the results.", "values": {"filled_shells": {"Pd 4d": {"electrons_per_atom": 9.3, "centre_eV": -3.42, "lower_mark_eV": -5.0, "upper_mark_eV": -2.0}, "In 5s": {"electrons_per_atom": 1.3, "centre_eV": -5.7, "lower_mark_eV": -7.6, "upper_mark_eV": -1.3}, "In 5p": {"electrons_per_atom": 1.9, "centre_eV": -3.58, "lower_mark_eV": null, "upper_mark_eV": -0.8}, "Sb 5s": {"electrons_per_atom": 1.7, "centre_eV": -9.56, "lower_mark_eV": -11.4, "upper_mark_eV": -2.7}, "Sb 5p": {"electrons_per_atom": 3.2, "centre_eV": -3.7, "lower_mark_eV": -6.3, "upper_mark_eV": -0.7}}, "states_at_the_fermi_level_per_eV_per_atom": 0.32, "mean_states_per_eV_per_atom_in_ranges_from_the_fermi_level": {"−1.5 to 0 eV": 0.42, "−0.3 to 0 eV": 0.36, "0 to 0.3 eV": 0.3, "0 to 1.5 eV": 0.35}, "shares_at_the_fermi_level_percent": {"Sb 5p": 42, "Pd 4d": 29, "In 5p": 10, "Sb 5s": 8, "In 5s": 4, "the rest": 8}, "states_at_the_fermi_level_per_eV_per_atom_of_its_element": {"Pd 4d": 0.18, "In 5s": 0.076, "In 5p": 0.18, "Sb 5s": 0.075, "Sb 5p": 0.4}}, "structure": {"cell": {"a": 6.239, "b": 3.847, "c": 9.966, "beta": 100.35}, "sites": [["Pd", "2e", 0.0894, 0.25, 0.1746], ["Pd", "2e", 0.2785, 0.25, 0.836], ["Pd", "2e", 0.311, 0.25, 0.507], ["In", "2e", 0.5327, 0.25, 0.2969], ["Sb", "2e", 0.7146, 0.25, 0.9588], ["Sb", "2e", 0.9451, 0.25, 0.628]], "relaxed_in": "r²SCAN", "starting_structure": "a calculated one from the Alexandria database"}, "ground_state": {"method": "r²SCAN", "program": "our DFT code", "energy_above_hull_meV_per_atom": 58, "magnetic_order": "none"}, "notes_on_the_results": {"notes": ["Part of In 5p lies far down, among the s bands, which pull its lower mark down to −8.8 eV, so that isn't given as a value.", "Within 1.5 eV of the Fermi level the density of states, per eV and atom and averaged over about 0.1 eV, is highest (0.57) at the lower end of that range. Within 1.5 eV of the Fermi level it is lowest (0.25) at +0.35 eV.", "The remaining notes are on the crystal's structure and ground state.", "The crystal lies 58 meV per atom above another structure of this formula, one from Alexandria in space group Cmcm."]}, "run_times": {"this_property": ["Our DFT code, r²SCAN single point with density of states (12 atoms, 216 k-points, 1,309-point k-mesh for the density of states): 84 s on 16 vCPUs (Intel Xeon)."]}}